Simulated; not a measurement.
{"formula": "Co3AlC", "space_group": "Pm-3m", "property": "phonon-limited electrical resistivity", "method": {"name": "An attempt at harmonic phonons and their coupling to each spin's electrons by linear response in PBEsol, without spin–orbit coupling", "program": "dft", "known_error": "It leaves out magnons and disorder of the spins, and in our tests it gave 0.24 to 0.79 times the measured resistivities of seven magnets that are ordered at 300 K, and Fe's current a polarisation of 21%, against 77% measured in a film (arXiv:2412.20531)."}, "notes": ["It's in PBEsol since we don't run r²SCAN's linear response on magnets.", "The remaining notes are on the crystal's structure and ground state.", "r²SCAN puts the magnetic metals Cr, Fe and Co too low in energy beside many of their compounds, so one that has been made can seem unstable, most of all where that element is among its competing phases.", "r²SCAN can give a metal moments that are too large, or that the real one lacks, and can choose the wrong order."], "structure": {"cell": {"a": 3.718}, "sites": [["Co", "3c", 0, 0.5, 0.5], ["Al", "1a", 0, 0, 0], ["C", "1b", 0.5, 0.5, 0.5]], "relaxed_in": "r²SCAN", "starting_structure": "a calculated one from the Materials Project"}, "values": {"resistivity_300K_microohm_cm": null}, "ground_state": {"method": "r²SCAN", "program": "dft", "energy_above_hull_meV_per_atom": 112, "magnetic_order": "ferromagnetic"}, "notes_on_the_results": {"notes": ["No value is given. PBEsol loses its moments, so the response would be of another state than the ground state's. Either state may be the real one."]}, "run_times": {"this_property": ["PBEsol single point, 3 runs (5 atoms): from 4 s (256 k-points, spin-polarised) to 9 s (2,048 k-points, spin-polarised) on 4 vCPUs, summing to 17 s.", "PBEsol relaxation (5 atoms, 686 k-points, 6 steps): 7 s on 4 vCPUs (Intel Xeon).", "Together these used 96 vCPU-seconds."]}}